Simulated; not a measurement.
{"material": "amorphous Si₆₉Zn₃₁ oxide", "family": "silicate glasses and oxynitrides", "design": {"base": "Si", "second": "Zn", "second_percent": 31, "third": null, "third_percent": 0, "fourth": null, "fourth_percent": 0, "nitrogen": 0}, "nominal_atomic_percent": {"O": 62.83, "Si": 25.65, "Zn": 11.52}, "method": "One cell of this glass, which learned potentials quenched from the melt and DFT then relaxed. One cell's values scatter about the glass's. Springs kept the hot anions from pairing. So fast a quench leaves more disorder than a real glass has, and the composition may really crystallise or unmix. VASP then calculated the cells in r²SCAN+rVV10 at one k-point, without spin. A cell counts as relaxed if no force is over 0.15 eV/Å. A learned potential proposes how the ions follow a strain or a field, and directions in which it slides are pinned. That can leave one cell's modulus a fifth too high. The moduli are Voigt's averages, an upper bound. Neighbours are counted within 1.32 times the cation's usual distance to its three nearest anions, and their means are over the cations. The mean bond length averages each kind of bond's median. The formation energy is from the elements' crystals and molecules, whose runs had their own cutoff and k-meshes, with no correction. The electrons' responses are plain r²SCAN's. The spectrum is of independent electrons on a finer mesh, with the empty bands raised by HSE06's shift. Tauc's line is fitted where α is 30,000 to 200,000 per cm, and no gap is given where it ends well below the cells' lowest transitions. The index is at 633 nm, from ε∞ in a finite field, with that spectrum's dispersion.", "check_against_measurements": {"summary": "Against measurements on dense films and bulk glasses of oxides and oxynitrides, this method's mean error, and its root-mean-square error in a change, were: density 1% low and 5% (45 cases); Young's modulus 18% low and 21% (29 cases); index 1% high and 3% (34 cases); dielectric constant κ 3% low and 37% (76 cases); Tauc gap 13% low and 23% (31 cases, and 1 with no value). Over amorphous materials of all sorts, they were 1% high and 2% for 50 bond lengths, and 1% high and 13% for 53 coordination numbers. No formation energy or thermal conductivity was compared.", "properties": {"density": {"bar": "met", "least_change_taken_as_resolved": "12%"}, "Young's modulus": {"bar": "missed, with an error in a change of 21% (23% among films), against a bar of 11% and 64% for predicting no change", "least_change_taken_as_resolved": "26%"}, "refractive index": {"bar": "missed, with an error in a change of 4.1% among films, against a bar of 3.5% and 19% for predicting no change", "least_change_taken_as_resolved": "7%"}, "dielectric constant κ": {"bar": "missed, with an error in a change of 37% (45% among films), against a bar of 15% and 90% for predicting no change", "least_change_taken_as_resolved": "57%"}, "Tauc gap": {"bar": "missed, with an error in a change of 23%, against a bar of 9% and 39% for predicting no change", "least_change_taken_as_resolved": "26%"}, "mean bond length": {"bar": "missed, with an error in a change of 2.7% among films, against a bar of 2% and 22% for predicting no change", "least_change_taken_as_resolved": "4%"}, "mean coordination number": {"bar": "missed, with an error in a change of 13% (15% among films), against a bar of 10% and 69% for predicting no change", "least_change_taken_as_resolved": "17%"}}}, "atoms_in_the_cell": {"O": 64, "Si": 26, "Zn": 12}, "density_g_per_cm3": 3.064, "youngs_modulus_gpa": 65.777, "mean_coordination": 3.947, "mean_bond_length_angstrom": 1.726, "formation_energy_ev_per_atom": -2.601, "static_dielectric_constant": 5.892, "refractive_index": 1.587, "tauc_gap_ev": 4.847, "bulk_modulus_gpa": 38.564, "shear_modulus_gpa": 27.053, "electronic_dielectric_constant": 2.481, "hse06_gap_between_levels_at_gamma_ev": 4.92, "failures": [], "structure_from_the_learned_potential": {"cubic_cell_side_angstrom": 11.249, "positions_angstrom": {"O": [[6.859, 9.122, 8.325], [7.708, 4.507, 6.858], [6.74, 7.336, 0.052], [11.213, 9.506, 3.298], [10.431, 5.698, 0.704], [3.266, 1.452, 1.273], [2.863, 6.907, 8.46], [9.995, 2.192, 0.258], [0.884, 7.524, 6.402], [4.418, 9.11, 9.117], [7.135, 5.95, 4.757], [1.486, 2.459, 7.222], [4.433, 1.772, 3.567], [5.027, 2.48, 7.481], [7.505, 2.137, 8.156], [10.834, 4.172, 9.987], [8.135, 7.138, 7.001], [8.636, 2.291, 5.515], [3.037, 3.308, 5.206], [8.14, 5.816, 2.006], [10.138, 4.16, 2.942], [1.056, 0.683, 3.437], [2.204, 8.567, 10.35], [6.106, 4.815, 10.941], [5.215, 4.197, 3.85], [1.277, 7.357, 3.585], [0.124, 0.212, 7.619], [3.449, 7.381, 1.22], [0.624, 1.847, 9.617], [5.753, 0.22, 8.874], [10.408, 11.119, 5.182], [5.629, 2.536, 1.322], [3.324, 8.227, 5.77], [5.06, 9.538, 4.252], [7.385, 10.741, 3.93], [8.788, 0.256, 7.089], [9.709, 5.616, 5.569], [0.873, 8.036, 1.151], [1.507, 10.049, 5.355], [8.686, 11.048, 0.76], [10.106, 2.496, 7.702], [1.734, 5.028, 6.667], [2.797, 9.883, 1.359], [11.041, 11.068, 0.907], [5.727, 7.82, 6.427], [10.142, 9.171, 7.058], [8.508, 5.685, 10.114], [4.897, 10.204, 6.781], [4.906, 5.375, 6.038], [0.412, 3.354, 4.983], [2.115, 9.333, 7.832], [10.286, 6.822, 3.06], [2.865, 3.681, 2.602], [9.921, 9.485, 10.178], [6.341, 6.519, 8.824], [6.537, 8.8, 2.25], [9.739, 8.656, 1.496], [9.716, 1.402, 2.746], [10.817, 6.623, 9.291], [5.715, 2.434, 10.03], [1.181, 2.997, 0.679], [5.437, 11.138, 2.105], [3.725, 3.751, 0.046], [4.802, 6.769, 3.675]], "Si": [[2.938, 8.467, 8.943], [10.108, 5.589, 10.367], [3.894, 3.266, 3.856], [4.811, 8.979, 5.725], [1.855, 8.808, 6.318], [6.181, 10.089, 3.162], [0.463, 10.666, 4.282], [0.282, 1.757, 8.03], [6.763, 7.633, 7.69], [2.746, 3.033, 1.105], [5.489, 10.021, 8.29], [5.344, 3.423, 11.206], [10.171, 10.716, 6.804], [5.545, 5.653, 4.541], [2.359, 8.506, 0.707], [8.162, 5.802, 6.045], [1.647, 3.53, 6.018], [8.702, 1.892, 7.115], [9.684, 5.515, 2.175], [9.775, 0.912, 1.226], [5.962, 1.798, 8.574], [4.783, 1.331, 2.046], [6.935, 6.081, 10.319], [0.025, 2.824, 10.747], [0.033, 8.053, 2.536], [9.849, 9.878, 0.429]], "Zn": [[0.951, 6.259, 8.001], [0.07, 2.493, 3.263], [1.667, 0.026, 1.691], [3.419, 6.153, 6.801], [8.654, 0.749, 4.28], [0.013, 6.598, 4.938], [8.011, 7.685, 1.665], [3.051, 7.099, 3.193], [9.692, 3.801, 4.896], [5.934, 3.958, 6.896], [10.168, 8.393, 8.73], [5.286, 7.748, 1.25]]}}, "structure_relaxed_by_dft": {"cubic_cell_side_angstrom": 11.122, "positions_angstrom": {"O": [[6.844, 9.055, 8.279], [7.607, 4.476, 6.85], [6.612, 7.249, 0.081], [11.022, 9.44, 3.27], [10.285, 5.632, 0.719], [3.148, 1.415, 1.197], [2.882, 6.85, 8.444], [9.77, 2.172, 0.202], [0.917, 7.429, 6.409], [4.414, 9.033, 9.111], [7.138, 5.935, 4.726], [1.58, 2.337, 7.163], [4.496, 1.735, 3.384], [5.275, 2.086, 6.916], [7.498, 2.189, 8.27], [10.729, 4.14, 9.87], [8.117, 7.081, 7.016], [8.521, 2.33, 5.536], [3.125, 3.207, 5.166], [7.974, 5.675, 1.998], [10.037, 4.105, 2.957], [1.069, 0.709, 3.364], [2.167, 8.564, 10.293], [5.999, 4.741, 10.786], [5.282, 4.119, 3.793], [1.218, 7.312, 3.584], [0.123, 0.154, 7.614], [3.371, 7.193, 1.219], [0.687, 1.82, 9.582], [5.744, 0.263, 8.92], [10.306, 11.116, 5.143], [5.524, 2.364, 0.959], [3.318, 8.153, 5.727], [4.963, 9.514, 4.209], [7.281, 10.7, 3.854], [8.669, 0.286, 7.077], [9.675, 5.543, 5.621], [0.814, 7.893, 1.141], [1.492, 9.959, 5.3], [8.494, 10.905, 0.717], [10.076, 2.486, 7.654], [1.832, 4.915, 6.676], [2.739, 9.686, 1.538], [10.858, 10.941, 0.816], [5.727, 7.783, 6.326], [10.005, 9.059, 6.839], [8.389, 5.641, 9.979], [4.876, 10.142, 6.783], [4.885, 5.33, 5.928], [0.5, 3.293, 4.941], [2.145, 9.286, 7.779], [10.089, 6.757, 3.065], [2.864, 3.639, 2.606], [9.679, 9.3, 9.988], [6.21, 6.47, 8.715], [6.485, 8.636, 2.319], [9.599, 8.557, 1.463], [9.584, 1.389, 2.706], [10.705, 6.567, 9.183], [5.19, 2.692, 9.455], [1.048, 2.961, 0.803], [5.366, 10.932, 1.941], [3.536, 3.781, 0.029], [4.788, 6.671, 3.53]], "Si": [[2.93, 8.416, 8.91], [9.983, 5.548, 10.251], [3.947, 3.193, 3.794], [4.779, 8.957, 5.688], [1.85, 8.738, 6.282], [6.102, 9.99, 3.1], [0.454, 10.596, 4.231], [0.354, 1.699, 7.989], [6.706, 7.58, 7.626], [2.642, 3.01, 1.119], [5.475, 9.95, 8.294], [5.121, 3.408, 10.871], [10.04, 10.622, 6.728], [5.562, 5.61, 4.451], [2.317, 8.359, 0.762], [8.121, 5.75, 6.048], [1.734, 3.44, 5.98], [8.623, 1.929, 7.139], [9.528, 5.431, 2.181], [9.578, 0.897, 1.189], [5.912, 1.771, 8.342], [4.717, 1.249, 1.851], [6.813, 6.018, 10.195], [11.1, 2.792, 10.655], [11.076, 7.984, 2.509], [9.661, 9.75, 0.352]], "Zn": [[0.997, 6.132, 7.973], [0.106, 2.491, 3.177], [1.591, 11.113, 1.605], [3.46, 6.126, 6.78], [8.52, 0.828, 4.28], [0.0, 6.58, 4.931], [7.916, 7.561, 1.636], [2.987, 7.04, 3.207], [9.683, 3.746, 4.919], [5.889, 3.782, 6.571], [9.936, 8.237, 8.498], [5.223, 7.495, 1.422]]}}, "run_times": ["melt and quench on the learned potential PET-MAD-S 1.6 (with VASP's single points, to correct its pressure), 4 runs (100 to 102 atoms): 5,857 to 10,938 s each on 4 vCPUs (AMD EPYC).", "r²SCAN+rVV10 relaxation in VASP, 6 runs (100 to 102 atoms): 883 to 4,000 s each on 16 vCPUs (AMD EPYC, Intel Xeon).", "r²SCAN response to a field in VASP, 4 runs (100 to 102 atoms): 918 to 1,929 s each on 16 vCPUs (AMD EPYC, Intel Xeon).", "r²SCAN+rVV10 force constants in VASP, 4 runs (100 to 102 atoms): 1,278 to 2,131 s each on 16 vCPUs (AMD EPYC, Intel Xeon).", "r²SCAN+rVV10 elastic constants in VASP, 6 runs (100 to 102 atoms): 1,545 to 2,625 s each on 16 vCPUs (AMD EPYC, Intel Xeon).", "HSE06 levels in VASP, 4 runs (100 to 102 atoms): 168 to 232 s each on 16 vCPUs (AMD EPYC).", "r²SCAN optical spectrum in VASP, 4 runs (100 to 102 atoms): 497 to 886 s each on 16 vCPUs (AMD EPYC, Intel Xeon).", "r²SCAN response to a field in VASP (again, by damped steps, as the Born charges had missed their sum rule) (102 atoms): 5,521 s on 16 vCPUs (AMD EPYC).", "melt and quench on the learned potential PET-MAD-S 1.6, 2 runs (102 atoms): 4,228 to 5,219 s each on 4 vCPUs (Intel Xeon)."]}